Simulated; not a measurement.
{"material": "β-Al₁.₂₅In₀.₂₅Ga₀.₅O₃/β-Ga₂O₃ on β-Ga₂O₃(−201)", "family": "junctions of β-Ga₂O₃'s alloys", "design": {"substrate": "beta-Ga2O3", "face": "-201", "first": "beta-Al1.25In0.25Ga0.5O3", "second": "beta-Ga2O3"}, "junction": "β-Al₁.₂₅In₀.₂₅Ga₀.₅O₃/β-Ga₂O₃ on β-Ga₂O₃(−201)", "structure": "β-gallia", "substrate": "β-Ga₂O₃", "face": "(−201)", "method": {"program": "dft", "version": "0.2.0 for most permittivities and relaxations of superlattices", "settings": "PAW at 520 eV. Each layer is relaxed in r²SCAN as a strained bulk crystal. Its band edges are those of a dielectric-dependent hybrid, which is PBE0 with its share of exact exchange set once to the inverse of the layer's electronic permittivity in r²SCAN. r²SCAN adds the shifts from a finer k-mesh and from spin–orbit coupling. The potentials at the atoms of an r²SCAN superlattice line up the two layers, whose middles are held while the interfaces relax, and the barriers are the mean of its two interfaces'."}, "check_against_measurements": {"summary": "The barrier for electrons was compared with 10 measured junctions of β-(Al,Ga)₂O₃ on β-Ga₂O₃ (Bhuiyan et al., 2020, 2021 and 2023; Wakabayashi et al., 2018), each a valence offset from photoemission plus measured gaps, with up to 52% Al, which was rounded to eighths. Its mean error was 0.07 eV in a value and 0.12 eV in a change between two junctions, but nine of the ten come from one laboratory and are uncertain by 0.15 to 0.2 eV, and four are on (100), which isn't offered here since its calculated value depends by up to 0.2 eV on where the alloy's cell is cut. The barrier for holes, on which the type of alignment rests, failed its check, and the face's effect, alloys with In or more Al, other substrates and the gaps are unchecked.", "properties": {"barrier for electrons": {"bar": "met", "least_change_taken_as_resolved": "0.2 eV"}}, "failed": {"barrier for holes": "an error in a change of 0.133 eV, against a bar of 0.06 and 0.125 for predicting no change"}}, "warnings": "An alloy is one small ordered cell, the interfaces are undoped, and the atoms don't vibrate. Whether a layer could be grown, or would relax its strain, separate or take another structure, is untested.", "definitions": "The barrier for electrons is the second layer's conduction edge less the first's, and that for holes is the first's valence edge less the second's. Of the four methods, the last is the result, and the only one that the check against measurements speaks of. The substrate only sets the lattice in the plane. Strain is positive under tension, against a lattice that in an alloy is interpolated linearly between calculated ones.", "barriers_from_the_first_layer_into_the_second_eV": {"r²SCAN": {"electrons": -0.729, "holes": 0.158}, "HSE06": {"electrons": -0.644, "holes": 0.129}, "dielectric-dependent hybrid": {"electrons": -0.777, "holes": -0.131}, "that hybrid with spin–orbit coupling": {"electrons": -0.778, "holes": -0.13}}, "calculated_alignment": "straddling (type I)", "layers": [{"material": "β-Al₁.₂₅In₀.₂₅Ga₀.₅O₃", "is_an_ordered_model_of_an_alloy": true, "strains_along_the_cell_vectors_in_the_plane_percent": [0.58, 1.13], "principal_strains_in_the_plane_percent": [0.58, 1.13], "strain_along_the_growth_percent": -0.6, "mean_bonds_A": {"In–O": 2.133, "Al–O": 1.959, "Al–O in tetrahedra": 1.786, "Ga–O in tetrahedra": 1.841}, "electronic_permittivity_r2scan": 3.32, "share_of_exact_exchange": 0.302, "orbitals_of_the_edges_r2scan": {"valence": {"O 2p": 0.978, "Al 3p": 0.013}, "conduction": {"O 2s": 0.278, "O 2p": 0.112, "In 5s": 0.177, "In 5p": 0.006, "Al 3s": 0.158, "Al 3p": 0.015, "Ga 4s": 0.25}}, "gap_eV": {"r²SCAN": 3.594, "HSE06": 4.688, "dielectric-dependent hybrid": 5.958, "that hybrid with spin–orbit coupling": 5.958}, "structure_before_relaxing_A": {"symbols": ["O", "O", "O", "O", "O", "O", "O", "O", "O", "O", "O", "O", "In", "Al", "Al", "Al", "Al", "Ga", "Al", "Ga"], "cell": [[14.736743, 0.0, 0.0], [0.0, 3.039, 0.0], [3.374731, 0.0, 4.610527]], "positions": [[3.281773, 0.0, 1.000484], [10.650145, 1.5195, 1.000484], [13.047622, 0.0, 1.014316], [5.67925, 1.5195, 1.014316], [8.203728, 0.0, 1.22179], [15.5721, 1.5195, 1.22179], [9.907746, 0.0, 3.388737], [2.539374, 1.5195, 3.388737], [5.063853, 0.0, 3.596211], [12.432225, 1.5195, 3.596211], [14.829701, 0.0, 3.610043], [7.461329, 1.5195, 3.610043], [5.030741, 0.0, 0.027663], [12.399113, 1.5195, 0.027663], [13.080733, 0.0, 4.582864], [5.712362, 1.5195, 4.582864], [14.709708, 0.0, 1.775053], [7.341336, 1.5195, 1.775053], [3.401766, 0.0, 2.835474], [10.770138, 1.5195, 2.835474]]}, "structure_after_relaxing_A": {"symbols": ["O", "O", "O", "O", "O", "O", "O", "O", "O", "O", "O", "O", "In", "Al", "Al", "Al", "Al", "Ga", "Al", "Ga"], "cell": [[14.736743, 0.0, 0.0], [0.0, 3.039, 0.0], [3.447708, 0.0, 4.60645]], "positions": [[3.0753, 0.0, 1.084934], [10.786564, 1.5195, 0.924691], [13.107304, 0.0, 0.940827], [5.779257, 1.5195, 1.164332], [8.39923, 0.0, 1.19437], [15.461669, 1.5195, 1.250026], [10.146071, 0.0, 3.333217], [2.551399, 1.5195, 3.383127], [4.890428, 0.0, 3.708285], [12.624684, 1.5195, 3.63986], [14.911138, 0.0, 3.560361], [7.292937, 1.5195, 3.579047], [4.986495, 0.0, 0.007771], [12.436574, 1.5195, -0.031652], [13.289766, 0.0, 4.57305], [5.584055, 1.5195, 4.620743], [14.695327, 0.0, 1.755765], [7.491988, 1.5195, 1.723781], [3.319764, 0.0, 2.875812], [11.014566, 1.5195, 2.776159]]}}, {"material": "β-Ga₂O₃", "is_an_ordered_model_of_an_alloy": false, "strains_along_the_cell_vectors_in_the_plane_percent": [0.0, 0.0], "principal_strains_in_the_plane_percent": [0.0, 0.0], "strain_along_the_growth_percent": -0.01, "mean_bonds_A": {"Ga–O": 1.998, "Ga–O in tetrahedra": 1.844}, "electronic_permittivity_r2scan": 3.77, "share_of_exact_exchange": 0.265, "orbitals_of_the_edges_r2scan": {"valence": {"O 2p": 0.986, "Ga 4p": 0.005, "Ga 3d": 0.007}, "conduction": {"O 2s": 0.318, "O 2p": 0.009, "Ga 4s": 0.66, "Ga 4p": 0.012}}, "gap_eV": {"r²SCAN": 3.023, "HSE06": 4.173, "dielectric-dependent hybrid": 5.05, "that hybrid with spin–orbit coupling": 5.05}, "structure_before_relaxing_A": {"symbols": ["O", "O", "O", "O", "O", "O", "O", "O", "O", "O", "O", "O", "Ga", "Ga", "Ga", "Ga", "Ga", "Ga", "Ga", "Ga"], "cell": [[14.736743, 0.0, 0.0], [0.0, 3.039, 0.0], [3.426622, 0.0, 4.690708]], "positions": [[3.293034, 0.0, 1.017884], [10.661405, 1.5195, 1.017884], [13.059038, 0.0, 1.031956], [5.690666, 1.5195, 1.031956], [8.21748, 0.0, 1.243038], [15.585851, 1.5195, 1.243038], [9.945886, 0.0, 3.44767], [2.577514, 1.5195, 3.44767], [5.104328, 0.0, 3.658752], [12.4727, 1.5195, 3.658752], [14.870332, 0.0, 3.672824], [7.50196, 1.5195, 3.672824], [5.031053, 0.0, 0.028144], [12.399424, 1.5195, 0.028144], [13.132313, 0.0, 4.662564], [5.763942, 1.5195, 4.662564], [14.729686, 0.0, 1.805923], [7.361314, 1.5195, 1.805923], [3.43368, 0.0, 2.884785], [10.802051, 1.5195, 2.884785]]}, "structure_after_relaxing_A": {"symbols": ["O", "O", "O", "O", "O", "O", "O", "O", "O", "O", "O", "O", "Ga", "Ga", "Ga", "Ga", "Ga", "Ga", "Ga", "Ga"], "cell": [[14.736743, 0.0, 0.0], [0.0, 3.039, 0.0], [3.426225, 0.0, 4.690446]], "positions": [[3.297421, 0.0, 1.017088], [10.665793, 1.5195, 1.017088], [13.067988, 0.0, 1.028597], [5.699616, 1.5195, 1.028597], [8.21696, 0.0, 1.236685], [15.585331, 1.5195, 1.236685], [9.946008, 0.0, 3.453761], [2.577637, 1.5195, 3.453761], [5.09498, 0.0, 3.661849], [12.463352, 1.5195, 3.661849], [14.865547, 0.0, 3.673358], [7.497175, 1.5195, 3.673358], [5.039426, 0.0, 0.014017], [12.407798, 1.5195, 0.014017], [13.123541, 0.0, 4.676429], [5.75517, 1.5195, 4.676429], [14.726074, 0.0, 1.811683], [7.357702, 1.5195, 1.811683], [3.436894, 0.0, 2.878763], [10.805266, 1.5195, 2.878763]]}}], "superlattice": {"thicknesses_A": {"β-Al₁.₂₅In₀.₂₅Ga₀.₅O₃": 13.8, "β-Ga₂O₃": 14.1}, "atoms_held": [1, 4, 7, 10, 13, 16, 19, 22, 25, 28, 31, 34, 37, 40, 43, 46, 49, 52, 55, 58, 61, 64, 67, 70, 73, 76, 79, 82, 85, 88, 91, 94, 97, 100, 103, 106, 109, 112, 115, 118], "structure_before_relaxing_A": {"symbols": ["O", "O", "O", "O", "O", "O", "O", "O", "O", "O", "O", "O", "O", "O", "O", "O", "O", "O", "O", "O", "O", "O", "O", "O", "O", "O", "O", "O", "O", "O", "O", "O", "O", "O", "O", "O", "In", "In", "In", "Al", "Al", "Al", "Al", "Al", "Al", "Al", "Al", "Al", "Al", "Al", "Al", "Ga", "Ga", "Ga", "Al", "Al", "Al", "Ga", "Ga", "Ga", "O", "O", "O", "O", "O", "O", "O", "O", "O", "O", "O", "O", "O", "O", "O", "O", "O", "O", "O", "O", "O", "O", "O", "O", "O", "O", "O", "O", "O", "O", "O", "O", "O", "O", "O", "O", "Ga", "Ga", "Ga", "Ga", "Ga", "Ga", "Ga", "Ga", "Ga", "Ga", "Ga", "Ga", "Ga", "Ga", "Ga", "Ga", "Ga", "Ga", "Ga", "Ga", "Ga", "Ga", "Ga", "Ga"], "cell": [[14.736743, 0.0, 0.0], [0.0, 3.039, 0.0], [5.885056, 0.0, 27.890688]], "positions": [[3.0753, 0.0, 1.084934], [6.523008, 0.0, 5.691384], [9.970716, 0.0, 10.297834], [10.786564, 1.5195, 0.924691], [14.234272, 1.5195, 5.531141], [2.945237, 1.5195, 10.137591], [13.107304, 0.0, 0.940827], [1.818269, 0.0, 5.547277], [5.265977, 0.0, 10.153727], [5.779257, 1.5195, 1.164332], [9.226965, 1.5195, 5.770782], [12.674673, 1.5195, 10.377232], [8.39923, 0.0, 1.19437], [11.846938, 0.0, 5.80082], [15.294646, 0.0, 10.40727], [0.724926, 1.5195, 1.250026], [4.172634, 1.5195, 5.856476], [7.620342, 1.5195, 10.462926], [10.146071, 0.0, 3.333217], [13.593779, 0.0, 7.939667], [17.041487, 0.0, 12.546117], [2.551399, 1.5195, 3.383127], [5.999107, 1.5195, 7.989577], [9.446815, 1.5195, 12.596027], [4.890428, 0.0, 3.708285], [8.338136, 0.0, 8.314735], [11.785844, 0.0, 12.921185], [12.624684, 1.5195, 3.63986], [16.072392, 1.5195, 8.24631], [4.783357, 1.5195, 12.85276], [14.911138, 0.0, 3.560361], [3.622103, 0.0, 8.166811], [7.069811, 0.0, 12.773261], [7.292937, 1.5195, 3.579047], [10.740645, 1.5195, 8.185497], [14.188353, 1.5195, 12.791947], [4.986495, 0.0, 0.007771], [8.434203, 0.0, 4.614221], [11.881911, 0.0, 9.220671], [18.32163, 1.5195, 27.859036], [1.147539, 1.5195, 4.574798], [4.595247, 1.5195, 9.181248], [13.289766, 0.0, 4.57305], [2.000731, 0.0, 9.1795], [5.448439, 0.0, 13.78595], [5.584055, 1.5195, 4.620743], [9.031763, 1.5195, 9.227193], [12.479471, 1.5195, 13.833643], [14.695327, 0.0, 1.755765], [3.406292, 0.0, 6.362215], [6.854, 0.0, 10.968665], [7.491988, 1.5195, 1.723781], [10.939696, 1.5195, 6.330231], [14.387404, 1.5195, 10.936681], [3.319764, 0.0, 2.875812], [6.767472, 0.0, 7.482262], [10.21518, 0.0, 12.088712], [11.014566, 1.5195, 2.776159], [14.462274, 1.5195, 7.382609], [3.173239, 1.5195, 11.989059], [13.640545, 0.0, 14.836438], [17.06677, 0.0, 19.526884], [5.756252, 0.0, 24.21733], [6.272174, 1.5195, 14.836438], [9.698399, 1.5195, 19.526884], [13.124624, 1.5195, 24.21733], [8.674369, 0.0, 14.847947], [12.100594, 0.0, 19.538393], [15.526819, 0.0, 24.228839], [16.04274, 1.5195, 14.847947], [4.732222, 1.5195, 19.538393], [8.158447, 1.5195, 24.228839], [3.823341, 0.0, 15.056035], [7.249566, 0.0, 19.746481], [10.675791, 0.0, 24.436927], [11.191712, 1.5195, 15.056035], [14.617937, 1.5195, 19.746481], [18.044162, 1.5195, 24.436927], [5.552389, 0.0, 17.273111], [8.978614, 0.0, 21.963557], [12.404839, 0.0, 26.654003], [12.920761, 1.5195, 17.273111], [16.346986, 1.5195, 21.963557], [19.773211, 1.5195, 26.654003], [15.438104, 0.0, 17.481199], [18.864329, 0.0, 22.171645], [7.553811, 0.0, 26.862091], [8.069733, 1.5195, 17.481199], [11.495958, 1.5195, 22.171645], [14.922183, 1.5195, 26.862091], [10.471928, 0.0, 17.492708], [13.898153, 0.0, 22.183154], [17.324378, 0.0, 26.8736], [17.840299, 1.5195, 17.492708], [6.529781, 1.5195, 22.183154], [9.956006, 1.5195, 26.8736], [15.38255, 0.0, 13.833367], [4.072032, 0.0, 18.523813], [7.498257, 0.0, 23.214259], [8.014179, 1.5195, 13.833367], [11.440404, 1.5195, 18.523813], [14.866629, 1.5195, 23.214259], [8.729922, 0.0, 18.495779], [12.156147, 0.0, 23.186225], [15.582372, 0.0, 27.876671], [16.098294, 1.5195, 18.495779], [19.524519, 1.5195, 23.186225], [8.214001, 1.5195, 27.876671], [10.332455, 0.0, 15.631033], [13.75868, 0.0, 20.321479], [17.184905, 0.0, 25.011925], [17.700826, 1.5195, 15.631033], [6.390308, 1.5195, 20.321479], [9.816533, 1.5195, 25.011925], [13.780018, 0.0, 16.698113], [17.206243, 0.0, 21.388559], [5.895725, 0.0, 26.079005], [6.411647, 1.5195, 16.698113], [9.837872, 1.5195, 21.388559], [13.264097, 1.5195, 26.079005]]}, "structure_after_relaxing_A": {"symbols": ["O", "O", "O", "O", "O", "O", "O", "O", "O", "O", "O", "O", "O", "O", "O", "O", "O", "O", "O", "O", "O", "O", "O", "O", "O", "O", "O", "O", "O", "O", "O", "O", "O", "O", "O", "O", "In", "In", "In", "Al", "Al", "Al", "Al", "Al", "Al", "Al", "Al", "Al", "Al", "Al", "Al", "Ga", "Ga", "Ga", "Al", "Al", "Al", "Ga", "Ga", "Ga", "O", "O", "O", "O", "O", "O", "O", "O", "O", "O", "O", "O", "O", "O", "O", "O", "O", "O", "O", "O", "O", "O", "O", "O", "O", "O", "O", "O", "O", "O", "O", "O", "O", "O", "O", "O", "Ga", "Ga", "Ga", "Ga", "Ga", "Ga", "Ga", "Ga", "Ga", "Ga", "Ga", "Ga", "Ga", "Ga", "Ga", "Ga", "Ga", "Ga", "Ga", "Ga", "Ga", "Ga", "Ga", "Ga"], "cell": [[14.736743, 0.0, 0.0], [0.0, 3.039, 0.0], [5.885056, 0.0, 27.890688]], "positions": [[3.139856, 0.0, 1.11743], [6.523008, 0.0, 5.691384], [9.985628, 0.0, 10.301743], [10.820001, 1.5195, 0.950271], [14.234272, 1.5195, 5.531141], [2.934302, 1.5195, 10.17358], [13.115948, 0.0, 0.956026], [1.818269, 0.0, 5.547277], [5.273518, 0.0, 10.141237], [5.744107, 1.5195, 1.158603], [9.226965, 1.5195, 5.770782], [12.709841, 1.5195, 10.398504], [8.335909, 0.0, 1.233936], [11.846938, 0.0, 5.80082], [15.294709, 0.0, 10.383261], [0.693652, 1.5195, 1.275425], [4.172634, 1.5195, 5.856476], [7.629642, 1.5195, 10.485186], [10.143302, 0.0, 3.33782], [13.593779, 0.0, 7.939667], [16.854978, 0.0, 12.6108], [2.55715, 1.5195, 3.385914], [5.999107, 1.5195, 7.989577], [9.506046, 1.5195, 12.608295], [4.906805, 0.0, 3.725094], [8.338136, 0.0, 8.314735], [11.880098, 0.0, 12.877692], [12.634791, 1.5195, 3.643615], [16.072392, 1.5195, 8.24631], [4.646441, 1.5195, 12.875081], [14.916059, 0.0, 3.576294], [3.622103, 0.0, 8.166811], [6.952913, 0.0, 12.78282], [7.2811, 1.5195, 3.5999], [10.740645, 1.5195, 8.185497], [14.349651, 1.5195, 12.844734], [5.013064, 0.0, -0.037867], [8.434203, 0.0, 4.614221], [11.901395, 0.0, 9.239829], [18.349854, 1.5195, 27.876113], [1.147539, 1.5195, 4.574798], [4.594698, 1.5195, 9.202714], [13.293254, 0.0, 4.58971], [2.000731, 0.0, 9.1795], [5.31266, 0.0, 13.809755], [5.593265, 1.5195, 4.643687], [9.031763, 1.5195, 9.227193], [12.609235, 1.5195, 13.773328], [14.67837, 0.0, 1.787014], [3.406292, 0.0, 6.362215], [6.843325, 0.0, 10.970279], [7.437698, 1.5195, 1.7523], [10.939696, 1.5195, 6.330231], [14.429872, 1.5195, 10.980189], [3.343847, 0.0, 2.905734], [6.767472, 0.0, 7.482262], [10.274507, 0.0, 12.090731], [11.018423, 1.5195, 2.797919], [14.462274, 1.5195, 7.382609], [3.009995, 1.5195, 12.053585], [13.572627, 0.0, 14.803401], [17.06677, 0.0, 19.526884], [5.743172, 0.0, 24.215747], [6.23562, 1.5195, 14.811493], [9.698399, 1.5195, 19.526884], [13.137691, 1.5195, 24.179084], [8.664132, 0.0, 14.82873], [12.100594, 0.0, 19.538393], [15.514888, 0.0, 24.244594], [16.045612, 1.5195, 14.864223], [4.732222, 1.5195, 19.538393], [8.128062, 1.5195, 24.207149], [3.872907, 0.0, 15.021718], [7.249566, 0.0, 19.746481], [10.683503, 0.0, 24.456467], [11.221606, 1.5195, 15.04393], [14.617937, 1.5195, 19.746481], [18.029404, 1.5195, 24.412815], [5.552414, 0.0, 17.268024], [8.978614, 0.0, 21.963557], [12.592447, 0.0, 26.587879], [12.917091, 1.5195, 17.273939], [16.346986, 1.5195, 21.963557], [19.717558, 1.5195, 26.644534], [15.415646, 0.0, 17.472515], [18.864329, 0.0, 22.171645], [7.451518, 0.0, 26.923848], [8.058314, 1.5195, 17.475792], [11.495958, 1.5195, 22.171645], [15.057801, 1.5195, 26.845064], [10.465366, 0.0, 17.478204], [13.898153, 0.0, 22.183154], [17.432709, 0.0, 26.86597], [17.840281, 1.5195, 17.475715], [6.529781, 1.5195, 22.183154], [9.785904, 1.5195, 26.811397], [15.345237, 0.0, 13.867153], [4.072032, 0.0, 18.523813], [7.478074, 0.0, 23.192638], [7.983912, 1.5195, 13.813337], [11.440404, 1.5195, 18.523813], [14.870948, 1.5195, 23.190609], [8.727896, 0.0, 18.47951], [12.156147, 0.0, 23.186225], [15.708168, 0.0, 27.859594], [16.087529, 1.5195, 18.472727], [19.524519, 1.5195, 23.186225], [8.079576, 1.5195, 27.94585], [10.343287, 0.0, 15.602651], [13.75868, 0.0, 20.321479], [17.188686, 0.0, 25.01472], [17.735713, 1.5195, 15.60239], [6.390308, 1.5195, 20.321479], [9.780383, 1.5195, 24.958068], [13.756345, 0.0, 16.667604], [17.206243, 0.0, 21.388559], [5.837102, 0.0, 26.076579], [6.404689, 1.5195, 16.676594], [9.837872, 1.5195, 21.388559], [13.431864, 1.5195, 26.008622]]}}, "run_times": ["r²SCAN relaxation of a strained layer in the DFT code, 2 runs (20 atoms): 19 to 44 s each on 16 vCPUs (AMD EPYC).", "r²SCAN bands and permittivity of a strained layer in the DFT code, 2 runs (20 atoms): 147 to 196 s each on 16 vCPUs (AMD EPYC).", "r²SCAN, HSE06, dielectric-dependent hybrid and spin–orbit levels of a strained layer in the DFT code, 2 runs (20 atoms): 56 s each on 16 vCPUs (Intel Xeon).", "r²SCAN relaxation of the superlattice (120 atoms): 629 s on 16 vCPUs (Intel Xeon)."]}